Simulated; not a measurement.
{"formula": "Ca2FeIr4Si3", "space_group": "P-4m2", "property": "orbital make-up of the electronic states", "method": {"name": "r²SCAN, with Löwdin's projections of the states", "program": "our DFT code", "known_error": "In our tests on 61 crystals, our DFT code and VASP agreed within 0.05 eV on a centre and 1 point on a share nine times in ten, but another choice of orbitals often changes a share by 10 to 60% of itself, and typically moves a centre by 0.1 eV, or by 0.3 for an early metal's d and 0.7 for a metal's p."}, "notes": ["Our DFT code projects the states on free atoms' orbitals, made orthogonal by Löwdin's method, and our own script averages over energy, so counts and shares are approximate.", "A shell's centre is the mean energy of the middle 80% of its filled states, over all its element's atoms, and its marks are the means around their 10% and 90% points. Its count includes its share of the bonds, so a formally empty shell has one too.", "Energies are from the Fermi level, and states are counted down to −12 eV, or −17 for Si 3p. A shell may have gaps between its marks, so its centre is a mean and needn't be a level. Weight in a distant band can pull a mark far out, and the centre too.", "Densities of states are of both spins, and are converged to about 5%, except beside narrow peaks and in dips. Those at the Fermi level are averaged over about 0.1 eV, so beside a steep edge they take in its tail.", "The rest of the states lies in shells that aren't named, such as most elements' outer s, or in no orbital, as between the atoms. Most metals' empty p shells aren't projected on, so their neighbours' counts and shares take in part of that weight.", "The empty d shell of Ca is projected on for the shares, and not for the counts.", "The d shell of Ca is wide enough to take in part of the neighbours' states, so its weight at the Fermi level can be too high.", "These states are calculated without spin–orbit coupling, which would split Ir 5d.", "The remaining notes are on the crystal's structure and ground state.", "r²SCAN can give a metal moments that are too large, or that the real one lacks, and can choose the wrong order."], "structure": {"cell": {"a": 4.115, "c": 9.905}, "sites": [["Ca", "2g", 0, 0.5, 0.2516], ["Fe", "1a", 0, 0, 0], ["Ir", "1c", 0.5, 0.5, 0.5], ["Ir", "1d", 0, 0, 0.5], ["Ir", "2g", 0, 0.5, 0.8688], ["Si", "1b", 0.5, 0.5, 0], ["Si", "2g", 0, 0.5, 0.6265]], "relaxed_in": "r²SCAN", "starting_structure": "a calculated one from the Alexandria database"}, "values": {"filled_shells": {"Fe 3d": {"electrons_per_atom": 6.6, "centre_eV": -3.53, "lower_mark_eV": -5.1, "upper_mark_eV": -1.0}, "Ir 5d": {"electrons_per_atom": 8.3, "centre_eV": -3.34, "lower_mark_eV": -5.6, "upper_mark_eV": -1.5}, "Si 3p": {"electrons_per_atom": 3.0, "centre_eV": -4.27, "lower_mark_eV": -6.3, "upper_mark_eV": -1.0}}, "states_at_the_fermi_level_per_eV_per_atom": 0.32, "mean_states_per_eV_per_atom_in_ranges_from_the_fermi_level": {"−1.5 to 0 eV": 0.45, "−0.3 to 0 eV": 0.36, "0 to 0.3 eV": 0.31, "0 to 1.5 eV": 0.48}, "shares_at_the_fermi_level_percent": {"Ir 5d": 32, "Si 3p": 22, "Fe 3d": 17, "Ca 3d": 14, "the rest": 16}, "states_at_the_fermi_level_per_eV_per_atom_of_its_element": {"Ca 3d": 0.21, "Fe 3d": 0.53, "Ir 5d": 0.25, "Si 3p": 0.23}}, "ground_state": {"method": "r²SCAN", "program": "our DFT code", "energy_above_hull_meV_per_atom": 0, "magnetic_order": "antiferromagnetic"}, "notes_on_the_results": {"notes": ["Within 1.5 eV of the Fermi level the density of states, per eV and atom and averaged over about 0.1 eV, is highest (0.67) at the lower end of that range. Within 1.5 eV of the Fermi level it is lowest (0.28) at −0.70 eV."]}, "run_times": {"this_property": ["Our DFT code, r²SCAN single point with density of states, 2 runs (20 atoms, 7×7×7 k-mesh, 12×12×12 k-mesh for the density of states, spin-polarised): 3.6 to 3.9 min each on 16 vCPUs (AMD EPYC).", "Of these, the runs added for the analysis of the shells (methods run: r²SCAN) used 58 vCPU-minutes.", "Of these, the runs added for the analysis of the Fermi level (methods run: r²SCAN) used 62 vCPU-minutes.", "A calculation may also rest on runs that weren't added for it."]}}